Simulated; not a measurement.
{"formula": "BaCuAl", "space_group": "Pnma", "property": "Bader charges", "method": {"name": "r²SCAN, with Bader's analysis of the density", "program": "our DFT code", "known_error": "In our tests on over 100 crystals, our DFT code's and VASP's mean charges of an element differed by 0.01 e in the median, and by about 0.3 e at most, in perchlorates, where our DFT code's match a calculation with all the electrons."}, "notes": ["A Bader charge is not an oxidation state: in a salt it's usually smaller, and in an alloy it also counts how the atoms share the space.", "Our own script averages the atoms' charges, and gives any maximum of the density on a bond between two like atoms of a non-metal or metalloid to those atoms.", "Electrons between the atoms, as in an electride, count as an atom's unless the density has a maximum there."], "caution": "The crystal's structure or ground state is in some doubt; see the notes after the results.", "values": {"mean_charges_e": {"Ba": 1.05, "Cu": -1.16, "Al": 0.11}, "mean_basin_volumes_Å3": {"Ba": 26.7, "Cu": 24.5, "Al": 21.7}}, "structure": {"cell": {"a": 7.477, "b": 4.76, "c": 8.202}, "sites": [["Ba", "4c", 0.0545, 0.25, 0.1516], ["Cu", "4c", 0.3004, 0.25, 0.8523], ["Al", "4c", 0.1145, 0.25, 0.5551]], "relaxed_in": "r²SCAN", "starting_structure": "a guess, made by putting other elements into a known structure and scaling its cell"}, "ground_state": {"method": "r²SCAN", "program": "our DFT code", "energy_above_hull_meV_per_atom": 133, "magnetic_order": "none"}, "notes_on_the_results": {"notes": ["The remaining notes are on the crystal's structure and ground state.", "Started from a learned potential's guess instead, DFT relaxes the crystal into another form, with space group Pnma and 27.56 Å³ per atom, which is 53 meV per atom lower.", "Another structure of this formula, one from Alexandria in space group P4/nmm, lies 89 meV per atom below the crystal."]}, "run_times": {"this_property": ["Our DFT code, r²SCAN single point with Bader charges (12 atoms, 320 k-points): 22 s on 16 vCPUs (Intel Xeon)."]}}